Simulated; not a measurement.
{"formula": "ThNi2", "space_group": "P6/mmm", "property": "optical response and colour of a metal", "method": {"name": "r²SCAN", "program": "dft", "known_error": "In our tests on 21 metals, its reflectance near 633 nm missed the measured one by 4 percentage points in the median, but by 19 to 28 in copper, TiN and AuAl₂, and in an earlier test by 38 in VN."}, "notes": ["The spectrum is that of independent particles, without local fields or spin–orbit coupling. The free electrons' damping isn't calculated, but taken as 0.1 eV. The transitions between bands are smeared by 0.1 eV, and their lifetimes, which would smooth peaks and dips, are left out.", "A reflectance is a flat surface's at normal incidence, and the colour is that of its mirror reflection in daylight. They and ε are means over polarisations. The film is free-standing and has that mean ε, and the sunlight is AM1.5G. The sphere is far smaller than the wavelength, and a value for a range is a mean over photon energy.", "The lowest plasmon is taken as the first energy at which ε₁ rises through zero with an ε₂ under 2, or under 5 if that zero is sharp. The strongest peak of energy loss can lie far higher. Over 8 eV ε₁ often grazes zero, so the plasmon can be many eV wide, and another zero could have counted. Its energy hasn't been tested against measurement.", "The remaining notes are on the crystal's structure and ground state.", "A real form can lie above another if it is made at high pressure or temperature. DFT can also misrank two forms, as r²SCAN puts rutile above anatase, and hcp Co above bcc."], "values": {"unscreened_plasma_energy_of_free_electrons_eV": 4.61, "least_unscreened_plasma_energy_over_polarisations_eV": 4.55, "polarisation_of_plasmon_and_onset": "none, as they are those of the mean ε", "lowest_plasmon_eV": 13.23, "interband_onset_eV": null, "reflectance_percent": {"450 nm": 58, "550 nm": 57, "633 nm": 60, "650 nm": 61}, "permittivity_at_633_nm": {"ε1": -4.1, "ε2": 26}, "interband_ε2": {"0.5 eV": 44, "0.75 eV": 37, "1 eV": 31, "1.25 eV": 34, "1.5 eV": 39, "2 eV": 26, "3 eV": 15, "5 eV": 7.2}, "plasmonic_quality_−ε1/ε2_at_633_nm": 0.16, "colour_CIELAB": {"L*": 81, "a*": 3, "b*": 2, "C*": 4}, "sunlight_absorbed_by_an_opaque_piece_percent": 39, "daylight_through_a_10_nm_film_percent": 20, "width_of_hyperbolic_range_eV": 0.0, "absorption_of_a_small_sphere_in_water_um2_per_um3": {"400 to 700 nm": 13, "700 to 1350 nm": 3.8}, "mean_interband_ε2_from_800_to_2500_nm": 36}, "structure": {"cell": {"a": 4.073, "c": 3.783}, "sites": [["Th", "1a", 0, 0, 0], ["Ni", "2d", "1/3", "2/3", 0.5]], "relaxed_in": "r²SCAN", "starting_structure": "a measured one from the Crystallography Open Database"}, "ground_state": {"method": "r²SCAN", "program": "dft", "energy_above_hull_meV_per_atom": 36, "magnetic_order": "none"}, "notes_on_the_results": {"notes": ["The free electrons' plasma energy is 4.61 eV (4.5 across c and 4.7 along c). The mean ε₁ first rises through zero at 0.96 eV, but with an ε₂ of 34 that is too damped to count as a plasmon. The lowest zero that is sharp, or has little loss, is the plasmon at 13.23 eV.", "Up to 8 eV, the mean ε₂ of the transitions between bands has a local peak of 40 at 1.5 eV. It is already over 1 at 0.3 eV, the lowest energy that is looked at, so no onset is given. A clear window, in which it stays under 1 just above the plasmon, is looked for only where the plasmon lies under 5 eV.", "At 633 nm, depending on the polarisation, it reflects 59% across c and 64% along c, a contrast of 5 points.", "The absorption of a small sphere of it in water has no strong, clear peak between 0.5 and 5 eV, but rises to 80 μm² per μm³ by 5 eV. The sphere's plasmon needs ε₁ near −3.5 and a small ε₂.", "From 2.90 eV to 3.41 eV, ε₁ is negative for one polarisation and positive for another, and that is the widest of several such stretches. But to count as hyperbolic it has to be larger in size than ε₂ in both, and no such range is 0.05 eV wide. Within that stretch it comes nearest at 3.24 eV, where ε is −4.3 + 14i across c and 3.7 + 17i along c.", "The remaining notes are on the crystal's structure and ground state.", "The crystal lies 36 meV per atom above another structure of this formula, one built by analogy with a form of ThPt₂, in space group I4/mmm."]}, "run_times": {"this_property": ["r²SCAN single point with independent-particle optics (3 atoms, 1,452 k-points, 39 empty bands): 5.8 min on 4 vCPUs (AMD EPYC)."]}}